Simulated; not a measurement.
{"formula": "FeCoSb4", "space_group": "P2/m", "property": "orbital make-up of the electronic states", "method": {"name": "r²SCAN, with Löwdin's projections of the states", "program": "our DFT code", "known_error": "In our tests on 61 crystals, our DFT code and VASP agreed within 0.05 eV on a centre and 1 point on a share nine times in ten, but another choice of orbitals often changes a share by 10 to 60% of itself, and typically moves a centre by 0.1 eV, or by 0.3 for an early metal's d and 0.7 for a metal's p."}, "notes": ["Our DFT code projects the states on free atoms' orbitals, made orthogonal by Löwdin's method, and our own script averages over energy, so counts and shares are approximate.", "A shell's centre is the mean energy of the middle 80% of its filled states, over all its element's atoms, and its marks are the means around their 10% and 90% points. Its count includes its share of the bonds, so a formally empty shell has one too.", "Energies are from the Fermi level, and states are counted down to −12 eV, or −17 for Sb 5s and Sb 5p. A shell may have gaps between its marks, so its centre is a mean and needn't be a level. Weight in a distant band can pull a mark far out, and the centre too.", "Densities of states are of both spins, and are converged to about 5%, except beside narrow peaks and in dips. Those at the Fermi level are averaged over about 0.1 eV, so beside a steep edge they take in its tail.", "The rest of the states lies in shells that aren't named, such as most elements' outer s, or in no orbital, as between the atoms. Most metals' empty p shells aren't projected on, so their neighbours' counts and shares take in part of that weight.", "These states are calculated without spin–orbit coupling, which would split Sb 5p.", "The remaining notes are on the crystal's structure and ground state.", "r²SCAN puts the magnetic metals Cr, Fe and Co too low in energy beside many of their compounds, so one that has been made can seem unstable, most of all where that element is among its competing phases.", "r²SCAN can give a metal moments that are too large, or that the real one lacks, and can choose the wrong order."], "values": {"filled_shells": {"Fe 3d": {"electrons_per_atom": 7.1, "centre_eV": -1.64, "lower_mark_eV": -3.5, "upper_mark_eV": -0.4}, "Co 3d": {"electrons_per_atom": 8.0, "centre_eV": -2.05, "lower_mark_eV": -3.6, "upper_mark_eV": -1.0}, "Sb 5s": {"electrons_per_atom": 1.7, "centre_eV": -9.38, "lower_mark_eV": -11.7, "upper_mark_eV": -4.9}, "Sb 5p": {"electrons_per_atom": 3.3, "centre_eV": -3.25, "lower_mark_eV": -7.3, "upper_mark_eV": -1.0}}, "states_at_the_fermi_level_per_eV_per_atom": 0.2, "mean_states_per_eV_per_atom_in_ranges_from_the_fermi_level": {"−1.5 to 0 eV": 0.95, "−0.3 to 0 eV": 0.45, "0 to 0.3 eV": 0.14, "0 to 1.5 eV": 0.44}, "shares_at_the_fermi_level_percent": {"Fe 3d": 52, "Sb 5p": 31, "Co 3d": 10, "Sb 5s": 3, "the rest": 4}, "states_at_the_fermi_level_per_eV_per_atom_of_its_element": {"Fe 3d": 0.63, "Co 3d": 0.13, "Sb 5s": 0.008, "Sb 5p": 0.094}}, "structure": {"cell": {"a": 5.694, "b": 3.302, "c": 6.492, "beta": 90.18}, "sites": [["Fe", "1a", 0, 0, 0], ["Co", "1h", 0.5, 0.5, 0.5], ["Sb", "2m", 0.1925, 0, 0.3555], ["Sb", "2n", 0.3043, 0.5, 0.8588]], "relaxed_in": "r²SCAN", "starting_structure": "a calculated one from the Materials Project"}, "ground_state": {"method": "r²SCAN", "program": "our DFT code", "energy_above_hull_meV_per_atom": 94, "magnetic_order": "ferrimagnetic", "kind_of_order_is_decided_in_this_method": false}, "notes_on_the_results": {"notes": ["Within 1.5 eV of the Fermi level the density of states, per eV and atom and averaged over about 0.1 eV, is highest (1.58) at −1.35 eV. Within 1.5 eV of the Fermi level it is lowest (0.12) at +0.25 eV."]}, "run_times": {"this_property": ["Our DFT code, r²SCAN single point with density of states (6 atoms, 396 k-points, 2,400-point k-mesh for the density of states, spin-polarised): 68 s on 16 vCPUs (AMD EPYC)."]}}